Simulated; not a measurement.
{"material": "amorphous SiO₂/largely crystalline HfO₂ with an oxide layer of 50% La and 50% Pm", "family": "dipole layers between amorphous silica and largely crystalline hafnia", "design": {"dopant": "La", "codopant": "Pm", "share": 50}, "added_cations_1e14_per_cm2": {"La": 3.63, "Pm": 3.63}, "method": "Learned potentials made this structure. NEP89 quenched the two films, and PET-MAD relaxed them, and then, with every mass set to 25 u, melted the middle of the stack at 5000 K, held it at 3200 K for 4.5 ps, cooled it to 1400 K in 9 ps and then to 100 K, and relaxed it. r²SCAN in our DFT code at 500 eV (PAW, Γ point, dipole correction) then relaxed it for up to 12 steps, towards 0.12 eV/Å. Atoms tagged 0 stayed where the potentials put them, and those tagged 2 moved as one body. The undoped stacks' and crystalline oxides' values were calculated beforehand in our DFT code, with the same PAW files. A threshold shift is the vacuum step of a blank, which is the same stack with a layer of HfO₂, less this stack's. The learned potential is poor for open 4f shells, so it melted La in place of Pm, and only the DFT relaxation tells the two apart. There Pm is trivalent, with its 4f electrons held in the core, so their levels are left out of the gap.", "check_against_measurements": {"summary": "This method missed its check against measured shifts twice. At first, against the stack with no layer, only three of La, Al, Y, Mg and Sc had the right sign, where four were asked. The blank was brought in after that, and Ti, Ta, Sr and three lanthanides were tried, the last with Y standing in for them in the melt. Differences between layers were then 0.32 V off (root mean square), where 0.25 was allowed and predicting no change gives 0.44. Against the blank, ten of the 11 shifts were too negative, and two of the three measured as positive weren't reproduced. The most negative shift was about twice the largest reported for it, and for the four new elements with negative measured shifts, differences were no better than predicting none. So the check supports a large change's direction, and not its size. Most measured doses are unknown, and two values are inferred from abstracts. The other elements, and the gap, thickness and energy, are unchecked.", "properties": {"threshold shift": {"bar": "missed, with differences between layers 0.32 V off, where 0.25 was allowed and predicting no change gives 0.44, and two of three measured positive shifts not reproduced", "least_change_taken_as_resolved": "0.75 V"}}}, "limits": "There is no silicon channel, gate metal or fixed charge, and the layer was put at the interface by hand. The potentials have no explicit long-range electrostatics. PET-MAD's energies favour large dipoles more than r²SCAN's do, so it probably exaggerates differences between layers. The slab's free faces can set its gap. The melt's height is fixed by an assumed volume for each oxide, which the added thickness mostly repeats.", "caution": "Some of these results are doubtful; see the notes after them.", "zero_of_the_shifts": "The blank only adds HfO₂ to HfO₂, which should shift nothing, yet its vacuum step lies 0.26 ± 0.05 V from that of the stack with no layer, for an unknown cause. So the zero of these shifts is unsure by about that much, and those from the blank were mostly more negative than the measured ones.", "cells": 128, "threshold_shift_V": {"mean": -0.675, "standard_error": 0.064}, "added_thickness_angstrom": {"mean": 2.777, "standard_error": 0.024}, "slab_gap_r2SCAN_plus_HSE06_opening_eV": {"mean": 5.011, "standard_error": 0.038}, "energy_per_cation_from_crystalline_oxide_eV": {"mean": -0.431, "standard_error": 0.027}, "single_cells_shifts_V": [0.98, 0.32, -1.42, -1.57, -1.46, -0.01, 0.11, -0.15, -1.3, -0.88, -0.38, -0.6, -0.22, -0.52, -1.23, -0.61, -1.36, -1.58, 0.25, 0.69, -1.54, -0.6, -0.86, -0.93, -0.94, 0.04, -0.26, -1.03, -2.48, -0.93, -0.28, -1.32, -0.57, 0.68, 0.85, -0.79, -0.32, -0.26, -0.78, -0.31, -0.17, -1.46, -1.5, 0.73, -0.39, -0.72, 0.44, 0.02, -0.77, -1.64, -1.71, 0.08, -1.62, 0.34, -0.86, 0.7, -1.22, -1.03, -0.69, 0.27, -1.77, -0.53, -0.91, -0.45, -0.85, -1.62, -0.96, 0.47, -1.52, -0.82, -1.16, -0.18, 0.26, -1.08, -0.74, -1.2, -1.52, -1.27, -1.6, -0.62, -0.96, -0.71, -1.56, -2.05, -1.04, -1.39, -2.18, 0.93, -0.99, -0.78, -1.31, 0.32, -0.14, 0.64, -0.5, -0.97, -0.61, -0.43, -1.31, -1.25, -0.39, -1.74, -0.23, -0.59, -1.1, -1.2, -0.47, -0.6, -1.6, -0.53, -0.09, -0.91, -0.38, -0.15, -0.43, 0.07, -0.71, -1.38, -1.11, -1.34, -0.12, 0.27, 0.93, -0.66, -1.32, -1.17, 0.36, -0.64], "report": "Means over 128 cells, each ± its standard error. Of its oxygens, 47% also bind Si and 55% Hf. Its depths have a standard deviation of 2.1 Å.\nPm: effective coordination number 5.4, with Pm–O bonds of 2.37 Å. Of its oxygens, 48% also bind Si and 53% Hf. Its depths have a standard deviation of 2.1 Å.\nAgainst the stack with no layer, Si–O–Si bridges change by −2.9 ± 0.2 a cell, and oxygens on just one Si by +5.9 ± 0.4. Against the blank, whose HfO₂ itself opens about two bridges, they change by −0.9 ± 0.2 and +1.8 ± 0.4.\nThickness added to the stack with no layer: +2.78 ± 0.02 Å. The melt was held 2.94 Å taller, by an assumed 40.5 Å³ for each added cation with its oxygen, so this thickness mostly repeats an input.\nGap of the whole slab: 5.01 ± 0.04 eV, against 5.09 in the blank. It is r²SCAN's mean of 3.95 eV, plus the 1.06 eV that HSE06 adds in 4 of the cells.\nIn r²SCAN the highest filled state lies 94% on O, with 27% in the two unmelted outer layers. In r²SCAN the lowest empty state lies 45% on O, 31% on Hf, 14% on La, 5% on Pm, with 48% in the two unmelted outer layers. A state's shares are as our DFT code divides it among the atoms, and another division would give other shares.\nEnergy to take in a cation from La₂O₃ (space group 164, relaxed in r²SCAN in VASP) and Pm₂O₃ (space group 206, relaxed in r²SCAN in VASP): −0.43 ± 0.03 eV. It includes what the fast quench leaves in the glass.\nThe learned potential is poor for open 4f shells, so it melted La in place of Pm, and only the DFT relaxation tells the two apart. There Pm is trivalent, with its 4f electrons held in the core, so their levels are left out of the gap.\nr²SCAN's root mean square force on the melted atoms was 0.32 eV/Å before it relaxed them. The largest force left in a cell has a median of 0.11 eV/Å, and is at most 1.86.", "notes_on_the_results": {"known_limit": "Where our DFT code holds a lanthanide's 4f shell in the core, it uses pslibrary's PAW files with an added f projector. That projector was set by agreement with VASP, so a repeat in VASP isn't wholly independent. "}, "run_times": ["melt and quench of 2 cells with the learned potential PET-MAD, 64 runs (164 atoms): 2,078 to 4,706 s each on 4 vCPUs (AMD EPYC, Intel Xeon).", "r²SCAN relaxation in our DFT code, 128 runs (164 atoms): 149 to 1,070 s each on 16 vCPUs (AMD EPYC, Intel Xeon).", "HSE06 single point in our DFT code, 4 runs (164 atoms): 526 to 915 s each on 16 vCPUs (AMD EPYC, Intel Xeon)."]}